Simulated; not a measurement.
{"material": "amorphous SiO₂/largely crystalline HfO₂ with an oxide layer of 75% Li and 25% Sr", "family": "dipole layers between amorphous silica and largely crystalline hafnia", "design": {"dopant": "Sr", "codopant": "Li", "share": 75}, "added_cations_1e14_per_cm2": {"Li": 5.44, "Sr": 1.81}, "method": "Learned potentials made this structure. NEP89 quenched the two films, and PET-MAD relaxed them, and then, with every mass set to 25 u, melted the middle of the stack at 5000 K, held it at 3200 K for 4.5 ps, cooled it to 1400 K in 9 ps and then to 100 K, and relaxed it. r²SCAN at 500 eV (PAW, Γ point, dipole correction) then relaxed it for up to 12 steps, towards 0.12 eV/Å. Atoms tagged 0 stayed where the potentials put them, and those tagged 2 moved as one body. The undoped stacks' and crystalline oxides' values were calculated beforehand in the DFT code, with the same PAW files. A threshold shift is the vacuum step of a blank, which is the same stack with a layer of HfO₂, less this stack's.", "check_against_measurements": "This method missed its check: for six elements, differences between mean shifts were 0.32 V off, where 0.25 was allowed and predicting no change gives 0.44. That supports a large change's direction, and not its size. The other quantities are unchecked. No measured shift was compared for Li. Measured with Sr alone, in other stacks: the most negative of five caps of unknown dose (Kirsch et al., Applied Physics Letters, 2008), whose shifts were 0.25 to 0.6 V in size (Sivasubramani et al., VLSI Symposium 2007).", "limits": "There is no silicon channel, gate metal or fixed charge, and the layer was put at the interface by hand. The potentials have no explicit long-range electrostatics. PET-MAD's energies favour large dipoles more than r²SCAN's do, so it probably exaggerates differences between layers. The slab's free faces can set its gap. The melt's height is fixed by an assumed volume for each oxide, which the added thickness mostly repeats.", "note": "This is one small glass. Its step scatters from glass to glass by 0.6 to 1.2 V, depending on the layer, so only the mean of many is a prediction. A state's shares are as the DFT code divides it among the atoms, and another division would give other shares.", "zero_of_the_shifts": "The blank only adds HfO₂ to HfO₂, which should shift nothing, yet its vacuum step lies 0.26 ± 0.05 V from that of the stack with no layer, for an unknown cause. So the zero of these shifts is unsure by about that much, and those from the blank were mostly more negative than the measured ones.", "threshold_shift_of_all_cells_V": {"mean": -1.035, "standard_error": 0.076, "cells": 128, "mean_from_the_stack_with_no_layer": -0.77}, "r2SCAN": {"vacuum_step_hafnia_less_silica_eV": -0.166, "slab_gap_eV": 3.857, "highest_filled_state_shares": {"O": 0.95, "Si": 0.01, "Hf": 0.04, "Li": 0.0, "Sr": 0.0}, "lowest_empty_state_shares": {"O": 0.68, "Si": 0.19, "Hf": 0.02, "Li": 0.05, "Sr": 0.06}, "threshold_shift_V": -1.692, "largest_force_left_eV_per_angstrom": 0.089, "dopants": {"Li": {"effective_coordination_number": 3.15, "oxygen_bond_angstrom": 2.004, "share_of_its_oxygens_on_Si": 0.3, "share_of_its_oxygens_on_Hf": 0.9}, "Sr": {"effective_coordination_number": 5.21, "oxygen_bond_angstrom": 2.591, "share_of_its_oxygens_on_Si": 0.67, "share_of_its_oxygens_on_Hf": 0.5}}, "Si_O_Si_bridges": 42, "oxygens_on_one_Si": 12, "O_O_bonds": 0}, "structure_from_the_learned_potentials": {"cell_angstrom": [10.5, 10.5, 28.0], "elements": "O O Si O Si O O O O O Si Si O O O O O O O Si O O Si O O O O O Si O O O O Si O Si O Si O O Si O O O Si O O O Si O Si Si Si Si Si O O O O O O O O O Si Si Si Si O Si O Si Hf O O O Hf Hf O O O O O O Hf Hf O O O O O O O O O O O O O O O Hf Hf O O Hf Hf O O Hf Hf O O O Hf O O Hf Hf Hf O Hf O O O O O Hf O O Hf Hf O Hf O O O O Hf Hf O O Hf Hf O Li Li O O Li O Li Li Li O Sr Sr", "tags": "0001001101111000001110110011010100000101011001001011111111001111100000001122122121212221211112212222221121111222212211221121211222112111121211121111111111111", "positions_angstrom": [[3.497, 2.172, 6.226], [4.709, 10.22, 8.553], [0.591, 2.062, 8.588], [7.44, 2.574, 9.176], [2.102, 1.363, 6.236], [1.678, 7.81, 5.128], [0.861, 2.132, 10.153], [4.611, 2.294, 12.281], [9.574, 1.588, 8.244], [8.548, 0.534, 10.48], [6.078, 3.4, 9.125], [9.827, 4.367, 13.254], [5.783, 3.888, 10.636], [1.025, 2.388, 5.571], [9.637, 4.157, 6.319], [4.038, 8.484, 5.78], [7.383, 0.137, 8.195], [5.687, 0.768, 6.386], [4.755, 8.433, 10.489], [5.936, 3.162, 12.143], [9.359, 7.642, 12.599], [10.448, 8.305, 8.861], [4.781, 10.054, 10.171], [10.43, 6.193, 10.388], [1.365, 6.654, 7.509], [8.922, 6.267, 7.94], [8.253, 7.106, 10.32], [2.282, 7.839, 9.797], [2.509, 8.99, 5.886], [8.092, 10.316, 12.928], [2.26, 10.498, 5.361], [3.515, 0.462, 10.596], [4.19, 7.248, 8.157], [8.236, 1.189, 9.063], [9.948, 6.637, 5.593], [6.011, 10.142, 7.527], [7.526, 5.428, 5.899], [3.823, 7.299, 9.749], [5.747, 3.474, 6.301], [10.329, 9.502, 14.188], [4.978, 2.168, 6.841], [8.076, 8.682, 15.474], [0.429, 3.795, 12.139], [4.911, 2.234, 8.484], [9.001, 5.64, 6.448], [8.682, 5.097, 12.182], [5.216, 6.1, 6.261], [1.629, 1.094, 7.785], [0.74, 2.239, 11.76], [0.963, 3.523, 7.948], [7.053, 9.896, 15.461], [9.504, 7.01, 9.224], [4.26, 10.085, 14.506], [3.528, 1.151, 12.066], [9.24, 6.47, 11.543], [3.861, 5.975, 10.606], [6.05, 4.315, 13.213], [2.18, 1.923, 12.395], [6.573, 4.87, 8.354], [2.074, 9.091, 7.439], [7.187, 2.139, 12.108], [6.097, 0.036, 10.964], [10.226, 1.185, 12.361], [3.863, 10.393, 12.971], [7.456, 0.583, 11.712], [6.244, 4.941, 6.747], [4.938, 7.596, 6.789], [1.471, 7.997, 8.434], [6.199, 8.6, 7.061], [1.042, 6.544, 5.91], [1.518, 5.007, 5.626], [0.704, 3.779, 6.346], [1.2, 6.514, 17.48], [6.017, 2.241, 17.746], [6.279, 6.529, 21.056], [9.779, 4.006, 20.867], [2.53, 3.804, 18.743], [8.029, 5.414, 21.349], [8.024, 9.293, 22.802], [8.048, 0.021, 19.181], [6.279, 4.005, 20.865], [3.236, 2.464, 17.482], [2.778, 6.529, 21.058], [2.567, 10.398, 17.204], [4.528, 5.415, 21.348], [1.027, 0.166, 21.334], [8.032, 6.854, 22.869], [8.682, 3.034, 17.472], [9.778, 1.286, 21.048], [8.306, 8.084, 18.338], [5.921, 7.391, 18.065], [8.184, 6.136, 15.469], [4.362, 5.036, 19.205], [4.526, 9.294, 22.806], [4.528, 6.853, 22.872], [0.825, 2.827, 18.625], [6.276, 9.257, 20.853], [4.527, 4.04, 22.818], [9.779, 6.532, 21.047], [4.526, 1.598, 22.863], [9.779, 9.26, 20.851], [6.279, 8.004, 22.439], [1.267, 9.723, 15.624], [3.097, 9.096, 14.975], [2.778, 9.255, 20.852], [4.492, 6.032, 17.568], [7.758, 6.302, 17.422], [10.269, 10.211, 16.989], [6.116, 5.12, 16.903], [1.027, 5.414, 21.347], [9.779, 8.002, 22.434], [1.029, 4.04, 22.819], [1.028, 1.598, 22.865], [9.25, 3.121, 14.098], [2.778, 8.003, 22.44], [2.777, 1.281, 21.047], [9.854, 5.686, 17.401], [9.812, 9.429, 18.694], [9.778, 2.748, 22.447], [6.278, 2.747, 22.445], [7.796, 0.859, 15.34], [9.588, 0.981, 14.261], [8.027, 4.04, 22.821], [7.986, 5.205, 19.179], [2.776, 4.005, 20.864], [4.576, 10.198, 19.065], [5.787, 9.511, 14.479], [4.526, 0.165, 21.333], [1.023, 6.853, 22.869], [6.278, 1.281, 21.051], [4.599, 1.049, 17.356], [9.721, 4.074, 18.66], [8.028, 1.598, 22.867], [2.599, 9.222, 18.766], [1.031, 0.004, 19.313], [2.667, 5.104, 17.077], [1.131, 5.316, 19.229], [1.027, 9.293, 22.805], [9.514, 7.413, 14.687], [8.028, 0.168, 21.334], [6.254, 10.044, 16.94], [3.134, 7.581, 17.727], [6.532, 9.155, 18.739], [2.778, 2.747, 22.443], [0.931, 1.181, 15.1], [7.761, 1.476, 17.789], [1.844, 5.475, 10.815], [10.452, 5.63, 13.997], [0.841, 8.049, 18.721], [9.723, 9.515, 12.352], [4.299, 1.005, 15.33], [2.558, 2.084, 15.549], [1.039, 1.19, 17.777], [6.346, 3.793, 18.861], [0.639, 7.68, 15.898], [5.999, 6.231, 11.796], [7.172, 3.423, 15.517]]}, "structure_after_r2SCAN": {"cell_angstrom": [10.5, 10.5, 28.0], "elements": "O O Si O Si O O O O O Si Si O O O O O O O Si O O Si O O O O O Si O O O O Si O Si O Si O O Si O O O Si O O O Si O Si Si Si Si Si O O O O O O O O O Si Si Si Si O Si O Si Hf O O O Hf Hf O O O O O O Hf Hf O O O O O O O O O O O O O O O Hf Hf O O Hf Hf O O Hf Hf O O O Hf O O Hf Hf Hf O Hf O O O O O Hf O O Hf Hf O Hf O O O O Hf Hf O O Hf Hf O Li Li O O Li O Li Li Li O Sr Sr", "tags": "0001001101111000001110110011010100000101011001001011111111001111100000001122122121212221211112212222221121111222212211221121211222112111121211121111111111111", "positions_angstrom": [[3.497, 2.172, 6.226], [4.709, 10.22, 8.553], [0.591, 2.062, 8.588], [7.436, 2.576, 9.165], [2.102, 1.363, 6.236], [1.678, 7.81, 5.128], [0.779, 2.098, 10.177], [4.594, 2.263, 12.282], [9.574, 1.588, 8.244], [8.545, 0.552, 10.488], [6.075, 3.404, 9.137], [9.636, 4.25, 13.281], [5.75, 3.889, 10.638], [1.025, 2.388, 5.571], [9.637, 4.157, 6.319], [4.038, 8.484, 5.78], [7.383, 0.137, 8.195], [5.687, 0.768, 6.386], [4.753, 8.435, 10.485], [5.901, 3.16, 12.146], [9.158, 7.523, 12.714], [10.448, 8.305, 8.861], [4.774, 10.053, 10.174], [10.404, 6.203, 10.445], [1.365, 6.654, 7.509], [8.922, 6.267, 7.94], [8.234, 7.106, 10.326], [2.285, 7.811, 9.788], [2.509, 8.99, 5.886], [7.973, 10.307, 12.944], [2.26, 10.498, 5.361], [3.497, 0.397, 10.668], [4.19, 7.248, 8.157], [8.236, 1.189, 9.063], [9.948, 6.637, 5.593], [6.011, 10.142, 7.527], [7.526, 5.428, 5.899], [3.836, 7.293, 9.752], [5.747, 3.474, 6.301], [10.075, 9.387, 14.394], [4.978, 2.168, 6.841], [7.81, 8.526, 15.608], [0.275, 3.666, 12.228], [4.911, 2.234, 8.484], [9.001, 5.64, 6.448], [8.585, 5.011, 12.129], [5.216, 6.1, 6.261], [1.629, 1.094, 7.785], [0.659, 2.137, 11.808], [0.963, 3.523, 7.948], [6.846, 9.789, 15.694], [9.494, 7.01, 9.25], [4.031, 10.083, 14.683], [3.496, 1.123, 12.128], [9.161, 6.419, 11.575], [3.87, 5.982, 10.628], [5.984, 4.298, 13.237], [2.139, 1.903, 12.385], [6.573, 4.87, 8.354], [2.074, 9.091, 7.439], [7.169, 2.163, 12.068], [6.093, 0.056, 10.932], [10.22, 1.039, 12.467], [3.806, 10.422, 13.117], [7.435, 0.603, 11.701], [6.244, 4.941, 6.747], [4.938, 7.596, 6.789], [1.471, 7.997, 8.434], [6.199, 8.6, 7.061], [1.042, 6.544, 5.91], [1.518, 5.007, 5.626], [0.704, 3.779, 6.346], [0.962, 6.41, 17.768], [5.784, 2.154, 17.957], [6.032, 6.406, 21.361], [9.532, 3.883, 21.172], [2.285, 3.698, 19.052], [7.782, 5.291, 21.654], [7.778, 9.17, 23.107], [7.807, -0.084, 19.483], [6.032, 3.882, 21.17], [2.985, 2.302, 17.835], [2.532, 6.405, 21.363], [2.317, 10.233, 17.437], [4.281, 5.292, 21.653], [0.78, 0.043, 21.639], [7.785, 6.731, 23.174], [8.44, 2.947, 17.746], [9.531, 1.162, 21.353], [8.065, 8.011, 18.554], [5.68, 7.273, 18.415], [8.039, 5.992, 15.741], [4.144, 4.908, 19.494], [4.279, 9.171, 23.111], [4.282, 6.73, 23.176], [0.58, 2.723, 18.932], [6.029, 9.134, 21.158], [4.28, 3.917, 23.122], [9.532, 6.408, 21.352], [4.279, 1.475, 23.168], [9.532, 9.137, 21.156], [6.032, 7.88, 22.744], [0.994, 9.617, 15.868], [2.815, 9.111, 15.054], [2.532, 9.132, 21.157], [4.266, 5.92, 17.866], [7.537, 6.205, 17.704], [10.044, 10.093, 17.271], [5.884, 5.063, 17.115], [0.78, 5.291, 21.652], [9.532, 7.879, 22.738], [0.782, 3.917, 23.124], [0.781, 1.474, 23.17], [9.023, 3.015, 14.123], [2.532, 7.88, 22.744], [2.531, 1.158, 21.352], [9.622, 5.579, 17.715], [9.572, 9.34, 18.984], [9.532, 2.624, 22.751], [6.031, 2.624, 22.75], [7.632, 0.719, 15.472], [9.402, 0.892, 14.349], [7.78, 3.917, 23.126], [7.731, 5.107, 19.457], [2.53, 3.881, 21.168], [4.344, 10.096, 19.32], [5.54, 9.466, 14.743], [4.28, 0.042, 21.638], [0.777, 6.73, 23.174], [6.031, 1.158, 21.355], [4.383, 0.941, 17.609], [9.479, 3.969, 18.96], [7.781, 1.475, 23.172], [2.357, 9.119, 19.046], [0.799, -0.105, 19.604], [2.432, 4.98, 17.381], [0.897, 5.214, 19.523], [0.78, 9.17, 23.11], [9.3, 7.272, 14.866], [7.781, 0.045, 21.638], [6.102, 9.955, 17.198], [2.893, 7.462, 18.025], [6.294, 9.054, 19.026], [2.531, 2.624, 22.748], [0.68, 1.07, 15.304], [7.516, 1.378, 18.053], [1.893, 5.555, 10.873], [10.209, 5.505, 14.082], [0.594, 7.949, 18.983], [9.58, 9.376, 12.534], [4.044, 0.956, 15.578], [2.287, 1.964, 15.895], [0.81, 1.078, 18.097], [6.12, 3.689, 19.154], [0.393, 7.536, 16.119], [5.932, 6.265, 11.959], [7.026, 3.382, 15.744]]}, "run_times": ["melt and quench of 2 cells with the learned potential PET-MAD, 64 runs (157 atoms): 3,216 to 5,076 s each on 4 vCPUs (AMD EPYC).", "r²SCAN relaxation, 128 runs (157 atoms): 80 to 782 s each on 16 vCPUs (AMD EPYC, Intel Xeon).", "HSE06 single point, 4 runs (157 atoms): 375 to 654 s each on 16 vCPUs (AMD EPYC)."]}